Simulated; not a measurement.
{"formula": "LaAgW2O8", "space_group": "P-1", "property": "effective masses", "method": {"name": "r²SCAN without spin–orbit coupling or phonons, as the bare bands' conductivity masses, averaged over each edge's carriers at 300 K", "program": "The DFT code and BoltzTraP2 26.3.1", "known_error": "In our tests against HSE06 with spin–orbit coupling, r²SCAN's mean masses were 8% off for the electrons of 12 semiconductors and 13% off for the holes of nine, which were mostly too light."}, "notes": ["A carrier's mass is the harmonic mean over directions.", "The distance to the next band is the least at one k-point, among the states within 0.1 eV of the edge.", "Spin–orbit coupling on its heavy atoms can change the masses markedly.", "Coordinates of k are in the reciprocal axes of the conventional cell.", "The remaining notes are on the crystal's structure and ground state.", "r²SCAN puts Cu's and Ag's filled d levels too high, so such a compound's gap is typically 0.8 to 1.5 eV too narrow, and can close."], "structure": {"cell": {"a": 5.18, "b": 5.892, "c": 6.502, "alpha": 64.84, "beta": 68.47, "gamma": 87.22}, "sites": [["Ag", "1a", 0, 0, 0], ["La", "1e", 0.5, 0.5, 0], ["W", "2i", 0.2646, 0.8291, 0.4765], ["O", "2i", 0.1253, 0.1806, 0.3197], ["O", "2i", 0.2452, 0.7314, 0.2601], ["O", "2i", 0.2888, 0.5386, 0.7112], ["O", "2i", 0.38, -0.0207, 0.7091]], "relaxed_in": "r²SCAN", "starting_structure": "a calculated one from the Alexandria database"}, "values": {"electron_mass_mₑ": 1.7, "electron_masses_by_direction_mₑ": {"at 20° from [10−1]": 1.2, "at 14° from b": 1.4, "at 5° from [1−11]": 5.0}, "electron_density_of_states_mass_mₑ": 2.9, "effective_density_of_conduction_states_at_300_K_per_cm3": 1.2e+20, "conduction_bottom_at": "near k = (−0.16, 0.55, 0.35)", "distance_to_the_next_conduction_band_eV": 0.61, "hole_mass_mₑ": 1.7, "hole_masses_by_direction_mₑ": {"at 11° from [10−1]": 0.89, "at 19° from [1−11]": 2.5, "at 9° from [110]": 5.1}, "hole_density_of_states_mass_mₑ": 2.1, "effective_density_of_valence_states_at_300_K_per_cm3": 7.5e+19, "valence_top_at": "zone-boundary point k = (0.5, 0, 0)", "distance_to_the_next_valence_band_eV": 1.23}, "ground_state": {"method": "r²SCAN", "program": "dft", "energy_above_hull_meV_per_atom": 33, "magnetic_order": "none"}, "notes_on_the_results": {"notes": ["The remaining notes are on the crystal's structure and ground state.", "The crystal lies 33 meV per atom above another structure of this formula, one built by analogy with a form of GdAgW₂O₈, in space group C2/m."]}, "run_times": {"this_property": ["r²SCAN single point with band energies, 5 runs (12 atoms, 64 k-points): from 8 s (bands at 250 k-points) to 10 s (bands at 320 k-points) on 16 vCPUs (AMD EPYC), summing to 47 s.", "r²SCAN single point with band energies (12 atoms, 64 k-points, bands at 1 k-point): 10 s on 4 vCPUs (AMD EPYC).", "BoltzTraP2, band interpolation and Boltzmann transport (12 atoms, 3 bands, 676 irreducible k-points): 16 s on 4 vCPUs (AMD EPYC).", "Together these used 14 vCPU-minutes."]}}